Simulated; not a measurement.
{"formula": "Fe3Ni12Si", "space_group": "P4/mmm", "property": "relaxed structure and formation energy", "method": {"name": "r²SCAN", "program": "dft", "known_error": "On magnetic metals in our tests, it missed measured formation enthalpies by 0.08 eV per atom and volumes by 2% on average. Its competing phases and elements may have used any of our builds. Put on one zero, their energies agreed within 0.13 meV per atom in nine of ten, but about one magnetic run in fifty ended in another state."}, "notes": ["A learned potential took the relaxation's first steps, and DFT finished it. No distortion of lower symmetry was looked for, except any that an order of spins or orbitals brings, so the crystal may be unstable against one.", "The hull is built from a list of measured and predicted phases of these elements, in the same method. Most of those were relaxed by a learned potential and then loosely by DFT, which in a few left the potential's cell as it was.", "In our tests the cohesive energies of 22 transition metals missed by 0.4 eV per atom on average, and a compound carries its elements' errors in proportion.", "The states at the Fermi level are averaged over about 0.1 eV.", "A label such as Fe1 counts that element's sites, in the structure's order.", "The formation energy is relative to ferromagnetic bcc Fe, ferromagnetic fcc Ni and diamond Si.", "Our list of phases has no other structure of this formula, so none was compared.", "r²SCAN puts the magnetic metals Cr, Fe and Co too low in energy beside many of their compounds, so one that has been made can seem unstable, most of all where that element is among its competing phases. In our tests, the formation energies of CoSb, Co₂P, Zr₂Co, HfCo₂, FeGe, FeSi and Cr₃Si lay about 0.1 to 0.2 eV per atom above measured ones, but those of Pt's alloys with Cr or Fe (CrPt₃, FePt, FePt₃ and Fe₃Pt) lay about as far below.", "r²SCAN can give a metal moments that are too large, or that the real one lacks, and can choose the wrong order."], "caution": "Some of these results are doubtful; see the notes after them.", "values": {"formation_energy_eV_per_atom": -0.196, "energy_above_hull_meV_per_atom": 11, "cohesive_energy_eV_per_atom": 4.85, "band_gap_eV": 0.0, "states_at_fermi_level_per_eV_per_atom": 0.61, "unenhanced_sommerfeld_coefficient_mJ_per_K2_per_mol_of_atoms": 1.44, "density_g_per_cm3": 8.69, "volume_Å3_per_atom": 10.75, "magnetic_order": "ferromagnetic", "kind_of_order_is_decided_in_this_method": false, "net_moment_μB_per_formula_unit": 16.81, "dimensions_of_bonding": 3, "is_polar": false, "nearest_neighbours_Å": {"Ni–Ni": 2.45, "Ni–Si": 2.45, "Fe–Ni": 2.48}, "neighbours": {"Fe1 and Fe2": "12 Ni at 2.48 to 2.49 Å [cuboctahedron]", "Ni1, Ni3 and Ni4": "4 Fe at 2.48 to 2.49 Å and 8 Ni at 2.48 to 2.49 Å [cuboctahedron]", "Ni2": "8 Ni at 2.45 Å and 4 Si at 2.48 Å [cuboctahedron]", "Ni5": "8 Ni (2 at 2.45 and 6 at 2.48 Å), 2 Si at 2.45 Å and 2 Fe at 2.49 Å [cuboctahedron]", "Si": "12 Ni (8 at 2.45 and 4 at 2.48 Å) [cuboctahedron]"}, "shortest_distances_of_other_pairs_Å": {"Fe–Si": 3.48, "Fe–Fe": 3.51, "Si–Si": 3.51}, "lowest_mixture_of_other_formulas": [{"formula": "FeNi3", "space_group": "Pm-3m", "share_of_atoms": 0.75, "formation_energy_eV_per_atom": -0.13, "structure_is_from": "the Materials Project"}, {"formula": "Ni3Si", "space_group": "Pm-3m", "share_of_atoms": 0.25, "formation_energy_eV_per_atom": -0.437, "structure_is_from": "the Materials Project"}], "energy_above_that_mixture_meV_per_atom": 11}, "structure": {"cell": {"a": 3.505, "c": 13.997}, "sites": [["Fe", "1a", 0, 0, 0], ["Fe", "2g", 0, 0, 0.2513], ["Ni", "1c", 0.5, 0.5, 0], ["Ni", "1d", 0.5, 0.5, 0.5], ["Ni", "2h", 0.5, 0.5, 0.252], ["Ni", "4i", 0, 0.5, 0.1259], ["Ni", "4i", 0, 0.5, 0.3776], ["Si", "1b", 0, 0, 0.5]], "relaxed_in": "r²SCAN", "before_relaxation": {"source": "a calculated one from the Alexandria database", "space_group": "P4/mmm", "cell": {"a": 3.545, "c": 14.038}, "sites": [["Fe", "1a", 0, 0, 0], ["Fe", "2g", 0, 0, 0.2514], ["Ni", "1c", 0.5, 0.5, 0], ["Ni", "1d", 0.5, 0.5, 0.5], ["Ni", "2h", 0.5, 0.5, 0.2517], ["Ni", "4i", 0, 0.5, 0.1258], ["Ni", "4i", 0, 0.5, 0.3775], ["Si", "1b", 0, 0, 0.5]]}}, "notes_on_the_results": {"notes": ["The relaxed crystal is itself among the listed phases, one from Alexandria.", "The magnetic order is undecided, since the lowest states are too close to rank with confidence."]}, "run_times": {"relaxation_and_ground_state": ["The learned potential PET-OMat, first guess at the structure, which DFT may not use (16 atoms): 8 s on 4 vCPUs (Intel Xeon).", "r²SCAN single point, 5 runs (16 atoms): from 21 s (256 k-points, light settings) to 50 s (256 k-points, spin-polarised, light settings) on 4 vCPUs (Intel Xeon), summing to 3.0 min.", "r²SCAN single point, 15 runs (spin-polarised): from 15 s to 3.1 min (both of those: 32 atoms, 128 k-points, light settings) on 16 vCPUs, summing to 16 min.", "r²SCAN relaxation, 2 runs (spin-polarised, 5 steps): 16 s (16 atoms, 256 k-points) and 71 s (32 atoms, 128 k-points) on 16 vCPUs.", "r²SCAN single point with band energies (16 atoms, 1,568 k-points, bands at 141 k-points, spin-polarised): 35 s on 16 vCPUs (AMD EPYC).", "Together these used 4.9 vCPU-hours."]}}